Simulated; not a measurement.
{"formula": "Ca4P2O", "space_group": "I4/mmm", "property": "lattice thermal conductivity", "of": {"temperature_K": 600}, "method": {"name": "the phonons' Boltzmann equation with three-phonon, four-phonon and isotope scattering, and wave-like tunnelling between branches, on forces from r²SCAN", "program": "The DFT code, phono3py 4.13 and FourPhonon 1.3, with our own scripts for the force constants", "known_error": "In our tests near 300 K, some in PBEsol, crystals that were too anharmonic for this method or had imaginary modes came out at 0.3 to 4 times the measured value."}, "notes": ["The crystal is taken as perfectly ordered, and any mixing of its elements on one kind of site, as in a solid solution, would usually lower the conductivity, and greatly if their masses differ widely.", "An element's sites are numbered in the order in which the structure lists them.", "Wavevectors q are in the reciprocal axes of the conventional cell.", "The remaining notes are on the crystal's structure and ground state.", "The gap in r²SCAN is typically 20 to 30% too narrow, by our tests."], "caution": "Some of these results are doubtful; see the notes after them.", "values": {"conductivity_W_per_m_K": null}, "structure": {"cell": {"a": 4.486, "c": 15.042}, "sites": [["Ca", "4c", 0, 0.5, 0], ["Ca", "4e", 0, 0, 0.1732], ["P", "4e", 0, 0, 0.3638], ["O", "2a", 0, 0, 0]], "relaxed_in": "r²SCAN", "starting_structure": "a calculated one from the Materials Project"}, "ground_state": {"method": "r²SCAN", "program": "dft", "energy_above_hull_meV_per_atom": 0, "magnetic_order": "none"}, "notes_on_the_results": {"notes": ["The conductivity isn't settled, since at 600 K the calculated widths of its phonons are on average 23.6% of their frequencies, counting none as over 100%, and we trust this perturbation theory only up to 8%. Without four-phonon scattering, whose calculated rates are unsure once they are so high, the mean width would be 9.6%. The fitted force constants give no imaginary phonon.", "The solution itself came to 1.26 W/(m K), as a mean over directions. That and the figures below may be far off, and count as no values. In our tests, crystals that were too anharmonic mostly came out at 0.4 to 0.9 times their measured conductivities, but CuI at 4 times. The force constants were fitted to the forces in 98 randomly displaced supercells, with Born charges found by perturbation theory with r²SCAN.", "By direction, the solution came to 1.26 W/(m K) in the plane of a and b, and 1.24 along c.", "The heat capacity is 1.86 MJ/(m³ K). In displacements as large as classical thermal motion's, the cubic forces are 21% of the harmonic ones. The strongest bonds set that figure, which says little of a loosely held atom. Over all the modes, most of which carry little heat, the phonons' widths are on average 23.6% of their frequencies, and would be 9.6% without four-phonon scattering. Four-phonon collisions make 32% of the scattering of those that carry the heat.", "Half of the heat is carried by phonons below 65 cm⁻¹, and nine tenths below 334, in a spectrum that reaches 515 and whose widest gap runs from 405 to 461. Half is carried by free paths of over 3.1 nm, in modes that hold 0.82% of the heat capacity. Half is carried by phonons that are faster than 3.6 km/s, and half by those that live longer than 0.95 ps. These medians follow whichever modes still carry the heat, so more scattering can raise them.", "By frequency, in steps of 50 cm⁻¹ from zero, the shares of the heat are 37, 22, 6, 9, 5, 6, 8 and 5%, with 3% above 400. By branch, counted from the lowest at each wavevector, the first 6 carry 22, 27, 10, 1, 1 and 1%, and the other 15 together 38%.", "These are the 8 modes with the largest shares of the heat on this mesh of 1,690 wavevectors, each with its number of equivalent wavevectors, its frequency, speed and lifetime, and their joint share: branch 2 at q = (1/13, 0, 0), ×4, 24 cm⁻¹, 4.1 km/s, 26 ps, 6.8%; branch 1 at q = (0, 0, 1/5), ×2, 18 cm⁻¹, 4.0 km/s, 46 ps, 3.9%; branch 2 at q = (0, 0, 1/5), ×2, 18 cm⁻¹, 4.0 km/s, 46 ps, 3.9%; branch 1 at q = (1/13, 0, 1/5), ×8, 29 cm⁻¹, 3.9 km/s, 9.6 ps, 3.6%; branch 1 at q = (1/13, 0, 0), ×4, 23 cm⁻¹, 3.9 km/s, 11 ps, 2.6%; branch 3 at q = (1/13, 0, 0), ×4, 42 cm⁻¹, 7.2 km/s, 3.0 ps, 2.5%; branch 3 at q = (1/13, 0, 1/5), ×8, 51 cm⁻¹, 6.9 km/s, 2.1 ps, 2.4%; branch 2 at q = (1/13, 1/13, 1/5), ×8, 42 cm⁻¹, 4.4 km/s, 4.6 ps, 2.0%. The modes nearest Γ also stand for the longer waves that the mesh misses, so their shares, and those of the lowest frequencies, depend on the mesh. The four-phonon rates are sampled at random, so the lifetime and share of a mode that is scattered mostly that way can be far off.", "It would be 50% higher without four-phonon scattering, the same with one isotope of each element, and the same by relaxation times. Tunnelling between modes gives 33% of it, or 0.41 W/(m K), which is left out of the shares of the heat above. Our own correction for the longest sound waves, which phono3py's mesh samples poorly, gives 8% of the conductivity. In grains of 100 nm, whose walls scatter every phonon, it is 1.11 W/(m K), or 88% as much. Of the heat in those grains, tunnelling aside, half is carried below 93 cm⁻¹ and nine tenths below 342, and the lowest three branches carry 51%. With the bulk crystal's tunnelling, the conductivity within such a grain is 1.14 W/(m K) along a, 1.14 along b and 1.06 along c. Tunnelling isn't calculated again for the mean values without four-phonon scattering, with one isotope of each element and in grains, but is held at 0.41 W/(m K).", "By the fitted force constants, the lowest optical mode at Γ is 106 cm⁻¹, moving the atoms mostly perpendicular to c, with 81% of its kinetic energy on Ca (63% on Ca2 and 18% on Ca1) and 18% on P; and the lowest mode of the waves that double the cell, at q = (1/2, 1/2, 0), is 37 cm⁻¹, with 97% of its kinetic energy on Ca (73% on Ca2 and 24% on Ca1). Under 40 cm⁻¹ the fit can be off by tens of cm⁻¹, and can hide a weak instability.", "At 600 K its phonons are strongly damped. Heat then also shifts their frequencies, which is left out, and can change the value by a third or more.", "A separate calculation of its harmonic spectrum, by frozen waves, found no imaginary mode at its own wavevectors."]}, "run_times": {"this_property": ["Drawing of randomly displaced supercells: 1 s on 4 vCPUs (AMD EPYC).", "r²SCAN single point, 90 runs: from 12 s (21 atoms, 12 k-points) to 25 s (35 atoms, 8 k-points) on 4 vCPUs (AMD EPYC), summing to 29 min.", "r²SCAN single point, 12 runs: from 6 s (35 atoms, 12 k-points) to 24 s (35 atoms, 3×3×3 k-mesh) on 16 vCPUs (AMD EPYC), summing to 2.2 min.", "r²SCAN DFPT permittivity and Born charges with their ground state (7 atoms, 100 k-points, 600-point k-mesh for the density and further k-points of its own for the field's response): 73 s on 4 vCPUs (AMD EPYC).", "phono3py and FourPhonon, phonon Boltzmann transport with three-phonon scattering and randomly sampled four-phonon processes, after a fit of force constants to given forces (7 atoms, 1,690 three-phonon q-points): 3.6 min on 16 vCPUs (AMD EPYC).", "Together these used 3.6 vCPU-hours."]}}